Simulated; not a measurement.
{"formula": "WMoS4", "space_group": "P-3m1", "property": "point defect", "of": {"defect": "F on S's site", "site": ["S", "2d", "1/3", "2/3", 0.3128]}, "method": {"name": "HSE06 supercell at one k-point, with the atoms held where r²SCAN+rVV10 left them after a search in PBEsol, and corrected for its size", "program": "VASP 6.6.1, with our DFT code for the band gap and the permittivities, and pydefect 0.10.1 for the correction", "known_error": "Twenty donors' levels were 0.13 eV from measured ones on average, but the eight deeper than 0.1 eV were 0.3 off and the worst 1.2."}, "notes": ["Only the nearest neighbours are listed, so longer bonds may be left out."], "caution": "The crystal's structure or ground state is in some doubt; see the notes after the results.", "structure": {"cell": {"a": 3.172, "c": 24.925}, "sites": [["W", "2d", "1/3", "2/3", 0.1253], ["Mo", "2d", "1/3", "2/3", 0.6247], ["S", "2d", "1/3", "2/3", 0.3128], ["S", "2d", "1/3", "2/3", 0.4377], ["S", "2d", "1/3", "2/3", 0.8121], ["S", "2d", "1/3", "2/3", 0.9374]], "relaxed_in": "r²SCAN+rVV10", "starting_structure": "a calculated one from the Alexandria database"}, "values": {"host_band_gap_eV": 1.35, "stable_charges": [1, 0], "transition_levels": [{"charges": "+1/0", "above_valence_band_eV": 0.34, "below_conduction_band_eV": 1.01}]}, "ground_state": {"method": "r²SCAN+rVV10", "program": "our DFT code", "energy_above_hull_meV_per_atom": 0, "magnetic_order": "none"}, "notes_on_the_results": {"notes": ["Charges from +1 to −1 were calculated, in a supercell of 108 atoms whose images lie 9.5 Å apart. There, at one mean-value k-point, away from Γ, VASP relaxed ten defect structures with PBEsol, and then, with r²SCAN+rVV10, the best at each charge that the defect held. A relaxation stops, often at its first step in the second functional, once it is predicted to gain under 4 meV more in the first or 8 meV in the second, and that gain is counted. One that runs out of steps may have up to 50 meV left. The size correction (after Kumagai and Oba) uses a static permittivity of 5.6 to 14.0 by axis. Of three sites it is on the one that is lowest at a charge of +1, by 0.01 and 0.16 eV in PBEsol. Its other charges were started only there, and on another site its levels may differ. Of the four sites that S has, only three were calculated.", "VASP then ran HSE06 on three of the defect's structures and on the perfect cell, with the atoms held. Those are the states that were stable in r²SCAN or might become so, and the hybrid hasn't tested any other charge. The valence-band top is the perfect cell's highest level, moved by r²SCAN's step from its k-point to the true top, and the gap of 1.3 eV is HSE06's by our DFT code. These values leave out spin–orbit coupling, which narrows the ground state's gap by 0.02 eV.", "As the Fermi level rises through the gap, the defect's charge goes from +1 to 0. (+1/0) lies 0.34 eV above the valence-band top and 1.01 eV below the conduction-band bottom. No negative state was found to be stable in the gap (though the crossing (0/−1) lies only 0.05 eV inside the conduction band).", "Counting from the valence-band top, the study from r²SCAN+rVV10's energies, in the same gap, has (+1/0) at 0.50 eV; (0/−1) at 1.26 eV.", "At a charge of +1, it has 3 Mo at 2.22 Å, where S had 3 Mo at 2.40 Å, and lies 0.3 Å off the site. At a charge of 0, with one unpaired electron and 75% of the atoms' spin on one Mo, it has 2 Mo at 2.15 Å, where S had 3 Mo at 2.40 Å (of which 1 Mo is now 2.66 Å away), and lies 0.3 Å off the site.", "The remaining notes are on the crystal's structure and ground state.", "The crystal's relaxation moved far from the starting structure.", "At its size, the gap in r²SCAN+rVV10 is typically 20 to 40% too narrow, by our tests, and can be under half the real one."]}, "run_times": {"this_property": ["Our DFT code, r²SCAN single point, 2 runs (12 atoms): 4 s (49 k-points) and 21 s (225 k-points) on 4 vCPUs.", "Our DFT code, r²SCAN single point with band energies (12 atoms, 144 k-points, bands at 122 k-points): 8 s on 16 vCPUs (AMD EPYC).", "Our DFT code, r²SCAN single point with band energies, 3 runs (12 atoms, 144 k-points): from 6 s (bands at 21 k-points) to 20 s (bands at 17 k-points) on 4 vCPUs, summing to 34 s.", "Our DFT code, HSE06 single point with band energies (12 atoms, 144 k-points, bands at 1 k-point): 1.9 min on 16 vCPUs (AMD EPYC).", "Our DFT code, HSE06 single point (12 atoms, 144 k-points): 61 s on 16 vCPUs (AMD EPYC).", "Our DFT code, r²SCAN DFPT Γ-point phonons, permittivity and Born charges with their ground state (12 atoms, 144 k-points, further k-points of its own for the field's response): 44 s on 16 vCPUs (AMD EPYC).", "pydefect, finite-size charge corrections, 11 runs: 2 to 3 s each on 4 vCPUs, summing to 23 s.", "Its runs, timed or not, include those on the perfect crystal, and the semilocal search for the defect's structures."]}}